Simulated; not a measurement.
{"formula": "ScGa3N4", "space_group": "Cm", "property": "infrared spectrum", "method": {"name": "r²SCAN, from the harmonic vibrations at Γ and the Born charges", "program": "dft", "known_error": "In our tests of r²SCAN on 200 measured infrared and Raman lines of 41 crystals, half of the frequencies were within 1.6% and nine in ten within 7%, soft ones worst, but no intensity was compared with a measurement."}, "notes": ["By symmetry, the optical modes are 14A′ + 7A″, seen in both Raman and infrared spectra.", "The lines are at their harmonic, transverse frequencies. Stability away from Γ wasn't calculated. Intensities are areas, averaged over directions and for a mole of the formula as it's written. A relative one has the largest as 100. Brackets give the direction of the field that is absorbed. Only the main shares of the kinetic energy are given. A line with no motion named may still stretch bonds.", "The remaining notes are on the crystal's structure and ground state.", "The gap in r²SCAN is typically 20 to 30% too narrow, by our tests."], "values": {"infrared_active_lines": 21, "strongest_line_cm-1": 490, "its_intensity_km_per_mol": 2383, "total_intensity_km_per_mol": 8222, "highest_polar_longitudinal_frequency_cm-1": 739, "lines": [{"frequency_cm-1": 140, "symmetry": "A″ (∥ b)", "relative_intensity": 0, "raman_active": true, "kinetic_energy": "Ga 65%, Sc 20%"}, {"frequency_cm-1": 143, "symmetry": "A′ (⊥ b)", "relative_intensity": 0, "raman_active": true, "kinetic_energy": "Ga 74%"}, {"frequency_cm-1": 160, "symmetry": "A′ (⊥ b)", "relative_intensity": 0, "raman_active": true, "kinetic_energy": "Ga 58%, Sc 30%"}, {"frequency_cm-1": 164, "symmetry": "A″ (∥ b)", "relative_intensity": 0, "raman_active": true, "kinetic_energy": "Ga 81%"}, {"frequency_cm-1": 165, "symmetry": "A′ (⊥ b)", "relative_intensity": 0, "raman_active": true, "kinetic_energy": "Ga 78%"}, {"frequency_cm-1": 181, "symmetry": "A″ (∥ b)", "relative_intensity": 0, "raman_active": true, "kinetic_energy": "Ga 53%, Sc 34%"}, {"frequency_cm-1": 312, "symmetry": "A′ (⊥ b)", "relative_intensity": 0, "raman_active": true, "kinetic_energy": "Ga 98%"}, {"frequency_cm-1": 344, "symmetry": "A′ (⊥ b)", "relative_intensity": 0, "raman_active": true, "kinetic_energy": "Ga 57%, Sc 37%"}, {"frequency_cm-1": 364, "symmetry": "A′ (⊥ b)", "relative_intensity": 0, "raman_active": true, "kinetic_energy": "Ga 54%, Sc 40%"}, {"frequency_cm-1": 490, "symmetry": "A′ (⊥ b)", "relative_intensity": 100, "raman_active": true, "kinetic_energy": "N 84%, Ga 15%", "motion": "stretches Ga–N"}, {"frequency_cm-1": 502, "symmetry": "A′ (⊥ b)", "relative_intensity": 55, "raman_active": true, "kinetic_energy": "N 86%", "motion": "stretches Ga–N"}, {"frequency_cm-1": 502, "symmetry": "A″ (∥ b)", "relative_intensity": 57, "raman_active": true, "kinetic_energy": "N 85%", "motion": "stretches Ga–N"}, {"frequency_cm-1": 530, "symmetry": "A″ (∥ b)", "relative_intensity": 4, "raman_active": true, "kinetic_energy": "N 91%", "motion": "stretches Ga–N"}, {"frequency_cm-1": 548, "symmetry": "A″ (∥ b)", "relative_intensity": 13, "raman_active": true, "kinetic_energy": "N 89%", "motion": "stretches Ga–N"}, {"frequency_cm-1": 553, "symmetry": "A′ (⊥ b)", "relative_intensity": 6, "raman_active": true, "kinetic_energy": "N 88%", "motion": "stretches Ga–N"}, {"frequency_cm-1": 567, "symmetry": "A′ (⊥ b)", "relative_intensity": 39, "raman_active": true, "kinetic_energy": "N 83%", "motion": "stretches Sc–N"}, {"frequency_cm-1": 591, "symmetry": "A′ (⊥ b)", "relative_intensity": 31, "raman_active": true, "kinetic_energy": "N 81%, Sc 18%", "motion": "stretches Sc–N and Ga–N"}, {"frequency_cm-1": 597, "symmetry": "A″ (∥ b)", "relative_intensity": 38, "raman_active": true, "kinetic_energy": "N 79%, Sc 21%", "motion": "stretches Sc–N"}, {"frequency_cm-1": 642, "symmetry": "A′ (⊥ b)", "relative_intensity": 0, "raman_active": true, "kinetic_energy": "N 97%", "motion": "stretches Ga–N"}, {"frequency_cm-1": 655, "symmetry": "A′ (⊥ b)", "relative_intensity": 0, "raman_active": true, "kinetic_energy": "N 99%", "motion": "stretches Ga–N"}, {"frequency_cm-1": 700, "symmetry": "A′ (⊥ b)", "relative_intensity": 0, "raman_active": true, "kinetic_energy": "N 99%", "motion": "stretches Sc–N and Ga–N"}]}, "structure": {"cell": {"a": 11.922, "b": 3.263, "c": 5.664, "beta": 118.33}, "sites": [["Sc", "2a", 0, 0, 0], ["Ga", "2a", 0.2433, 0, 0.9038], ["Ga", "2a", 0.4974, 0, 0.4916], ["Ga", "2a", 0.7493, 0, 0.4161], ["N", "2a", 0.057, 0, 0.7067], ["N", "2a", 0.3067, 0, 0.3015], ["N", "2a", 0.5645, 0, 0.242], ["N", "2a", 0.8014, 0, 0.8011]], "relaxed_in": "r²SCAN", "starting_structure": "an ordered model of a disordered alloy, made by putting other elements into a structure from the Materials Project or the Crystallography Open Database and relaxing it with the learned potential PET-OMat"}, "ground_state": {"method": "r²SCAN", "program": "dft", "energy_above_hull_meV_per_atom": 135, "magnetic_order": "none"}, "notes_on_the_results": {"notes": ["The Born charges, as means over directions and each element's atoms, are 3.05 for Sc, 2.75 for Ga and −2.82 for N."]}, "run_times": {"this_property": ["r²SCAN DFPT Γ-point phonons, permittivity and Born charges with their ground state (8 atoms, 160 k-points, further k-points of its own for the field's response): 17 s on 16 vCPUs (AMD EPYC)."]}}